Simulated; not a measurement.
{"formula": "Ba3Nb2O7", "space_group": "Cmmm", "property": "orbital make-up of the electronic states", "method": {"name": "r²SCAN+rVV10, with Löwdin's projections of the states", "program": "our DFT code", "known_error": "In our tests on 61 crystals, our DFT code and VASP agreed within 0.05 eV on a centre and 1 point on a share nine times in ten, but another choice of orbitals often changes a share by 10 to 60% of itself, and typically moves a centre by 0.1 eV, or by 0.3 for an early metal's d and 0.7 for a metal's p."}, "notes": ["Our DFT code projects the states on free atoms' orbitals, made orthogonal by Löwdin's method, and our own script averages over energy, so counts and shares are approximate.", "A shell's centre is the mean energy of the middle 80% of its filled states, over all its element's atoms, and its marks are the means around their 10% and 90% points. Its count includes its share of the bonds, so a formally empty shell has one too.", "What a shell has below the lowest energy that is counted, as in the 2s bands of N, O and F, is left out, so its count can be short.", "Energies are from the Fermi level, and states are counted down to −12 eV, or −17 for Ba 5p. A shell may have gaps between its marks, so its centre is a mean and needn't be a level. Weight in a distant band can pull a mark far out, and the centre too.", "Densities of states are of both spins, and are converged to about 5%, except beside narrow peaks and in dips. Those at the Fermi level are averaged over about 0.1 eV, so beside a steep edge they take in its tail.", "The rest of the states lies in shells that aren't named, such as most elements' outer s, or in no orbital, as between the atoms. Most metals' empty p shells aren't projected on, so their neighbours' counts and shares take in part of that weight.", "The empty d shell of Ba is projected on for the shares, and not for the counts.", "The d shell of Ba is wide enough to take in part of the neighbours' states, so its weight at the Fermi level can be too high.", "These states are calculated without spin–orbit coupling, which would split Ba 5p."], "caution": "The crystal's structure or ground state is in some doubt; see the notes after the results.", "structure": {"cell": {"a": 4.102, "b": 21.947, "c": 4.018}, "sites": [["Ba", "2a", 0, 0, 0], ["Ba", "4i", 0, 0.1824, 0], ["Nb", "4j", 0, 0.4057, 0.5], ["O", "2c", 0.5, 0, 0.5], ["O", "4i", 0, 0.4056, 0], ["O", "4j", 0, 0.094, 0.5], ["O", "4j", 0, 0.3128, 0.5]], "relaxed_in": "r²SCAN+rVV10", "starting_structure": "a calculated one from the Alexandria database"}, "values": {"filled_shells": {"Ba 5p": {"electrons_per_atom": 5.9, "centre_eV": -14.43, "lower_mark_eV": -15.1, "upper_mark_eV": -13.2}, "Nb 4d": {"electrons_per_atom": 2.9, "centre_eV": -5.2, "lower_mark_eV": -8.0, "upper_mark_eV": -0.2}, "O 2p": {"electrons_per_atom": 5.0, "centre_eV": -5.56, "lower_mark_eV": -7.5, "upper_mark_eV": -4.1}}, "states_at_the_fermi_level_per_eV_per_atom": 0.24, "mean_states_per_eV_per_atom_in_ranges_from_the_fermi_level": {"−1.5 to 0 eV": 0.11, "−0.3 to 0 eV": 0.29, "0 to 0.3 eV": 0.22, "0 to 1.5 eV": 0.47}, "shares_at_the_fermi_level_percent": {"Nb 4d": 76, "O 2p": 13, "Ba 5d": 8, "the rest": 3}, "states_at_the_fermi_level_per_eV_per_atom_of_its_element": {"Ba 5d": 0.077, "Nb 4d": 1.09, "O 2p": 0.055}}, "ground_state": {"method": "r²SCAN+rVV10", "program": "our DFT code", "energy_above_hull_meV_per_atom": 80, "magnetic_order": "none"}, "notes_on_the_results": {"notes": ["Within 1.5 eV of the Fermi level the density of states, per eV and atom and averaged over about 0.1 eV, is highest (0.72) at +1.35 eV. Unaveraged, it is under 0.002, as in a gap or a very light band, from about −3.68 to −1.23 eV.", "The remaining notes are on the crystal's structure and ground state.", "The crystal lies 80 meV per atom above another structure of this formula, one from OQMD in space group I4/mmm."]}, "run_times": {"this_property": ["Our DFT code, r²SCAN+rVV10 single point with density of states, 2 runs (12 atoms, 9×9×9 k-mesh, 16×16×16 k-mesh for the density of states): 33 to 55 s each on 16 vCPUs (AMD EPYC).", "Of these, the runs added for the analysis of the shells (methods run: r²SCAN+rVV10) used 8.8 vCPU-minutes.", "Of these, the runs added for the analysis of the Fermi level (methods run: r²SCAN+rVV10) used 15 vCPU-minutes.", "A calculation may also rest on runs that weren't added for it."]}}